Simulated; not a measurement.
{"material": "amorphous Si₀.₈Zr₀.₂O₂ on Ga₂AsSb", "family": "amorphous insulators on silicon, germanium and other cubic channels", "design": {"channel": "Ga2AsSb", "host": "Si", "guest": "Zr", "share": 0.2, "nitrogen": 0}, "what": "one cell of amorphous Si₀.₈Zr₀.₂O₂", "formula": "Zr7O70Si28", "method": "Quenched from the melt with the learned potential PET-MAD, which also gave the vibrations, and relaxed with its cell in r²SCAN (our DFT code). The gap with vibrations is from one snapshot, so its difference from the gap at rest is noisy. A gap is at Γ. It passes over one filled level for every 20 anions, and up to as many empty ones that are spread over fewer than ten atoms. The optical permittivity is from r²SCAN in VASP.", "check_against_measurements": {"summary": "This method failed its check, against internal photoemission from one group on 12 channels and photoemission from seven groups on silicon. Between channels, a change in the insulator's conduction edge over the channel's valence edge was 0.68 eV off (root mean square), where 0.5 was allowed and predicting no change gives 0.70. A change of insulator was 0.69 eV off for electrons, against 0.64, and 0.87 for holes, against 0.92. Without silica, both were about twice as far off as predicting no change. Against internal photoemission, the conduction edges of insulators other than silica lay 0.5 eV too low on silicon, on average, and 0.5 eV too high on germanium. Barriers for holes were 0.7 eV too high on average, and Al₂O₃'s and HfO₂'s on silicon 0.9 to 2.3 eV too high. Nine of the alloy channels weren't compared, SiGe among them. The channel's gap, which the barrier for electrons subtracts, is unchecked, as are the density, the permittivity and the bonds.", "properties": {}}, "caveats": ["By our own rule, a cell is partly crystallised if its cations' strongest Bragg peak is over half a perfect crystal's. Glassy ones have 0.15 to 0.4 of it, and some lie between.", "The hybrid's gaps of these glasses can miss those of real films by about 2 eV either way. Silica's is 9.9 eV against a measured 8.9 (Afanas'ev and Stesmans, 2000)."], "quench_ps": 13.8, "partly_crystallised": false, "density_g_cm3": 2.504, "optical_permittivity_zz": 2.303, "gap_ev": {"r2scan": 5.856, "hse06": 6.878, "dielectric_dependent_pbe0": 9.574, "dielectric_dependent_pbe0_with_vibrations": 9.134}, "cations": {"Si": {"anions_around": 4.0, "median_bond_angstrom": 1.626}, "Zr": {"anions_around": 5.571, "median_bond_angstrom": 2.037}}, "largest_force_left_ev_angstrom": 0.03, "structure_from_learned_potential": {"lattice_angstrom": [[11.835, 0.0, 0.0], [0.0, 11.835, 0.0], [0.0, 0.0, 11.835]], "sites_fractional": [["Si", 0.9449, 0.7312, 0.78], ["O", 0.0697, 0.3595, 0.6975], ["O", 0.4324, 0.1735, 0.8451], ["Si", 0.3236, 0.7962, 0.4282], ["O", 0.5185, 0.992, 0.4276], ["O", 0.2901, 0.3026, 0.9824], ["O", 0.0936, 0.7546, 0.5752], ["O", 0.9682, 0.2983, 0.8786], ["O", 0.3457, 0.0048, 0.231], ["O", 0.0484, 0.7883, 0.851], ["O", 0.0986, 0.9635, 0.9757], ["O", 0.3341, 0.7184, 0.5357], ["O", 0.7263, 0.2762, 0.1277], ["O", 0.3459, 0.1399, 0.4255], ["Zr", 0.2343, 0.1224, 0.3033], ["Si", 0.4051, 0.0351, 0.4914], ["Zr", 0.264, 0.9463, 0.0804], ["O", 0.9411, 0.3562, 0.5], ["Si", 0.9196, 0.8302, 0.3197], ["Si", 0.9768, 0.0472, 0.4264], ["O", 0.9083, 0.8159, 0.6762], ["Si", 0.9446, 0.3569, 0.7535], ["Si", 0.0968, 0.6246, 0.6227], ["O", 0.7338, 0.2853, 0.5271], ["O", 0.1693, 0.951, 0.7514], ["O", 0.6384, 0.5092, 0.574], ["O", 0.138, 0.021, 0.1815], ["Si", 0.3572, 0.7073, 0.1089], ["O", 0.4796, 0.3617, 0.523], ["O", 0.104, 0.208, 0.0401], ["O", 0.2651, 0.8504, 0.9233], ["O", 0.0343, 0.8031, 0.2488], ["Si", 0.7518, 0.03, 0.9466], ["Si", 0.7366, 0.7671, 0.932], ["O", 0.4428, 0.7798, 0.3541], ["Zr", 0.4459, 0.7931, 0.8945], ["O", 0.5872, 0.1217, 0.235], ["O", 0.3158, 0.0852, 0.0112], ["O", 0.4023, 0.6255, 0.2094], ["Si", 0.1972, 0.2998, 0.0849], ["Si", 0.1747, 0.2932, 0.6333], ["O", 0.9214, 0.4144, 0.1643], ["Si", 0.9228, 0.1767, 0.8289], ["Si", 0.1396, 0.0838, 0.7417], ["Si", 0.4927, 0.6548, 0.3095], ["Zr", 0.5124, 0.9738, 0.2638], ["O", 0.0688, 0.4084, 0.3279], ["Si", 0.528, 0.0917, 0.9102], ["O", 0.8518, 0.451, 0.7342], ["O", 0.4078, 0.8373, 0.103], ["Zr", 0.7113, 0.3838, 0.6563], ["Si", 0.143, 0.8838, 0.8704], ["Si", 0.3451, 0.651, 0.6529], ["Si", 0.8439, 0.2696, 0.4519], ["O", 0.8143, 0.3086, 0.3256], ["O", 0.8152, 0.7736, 0.257], ["O", 0.7797, 0.8996, 0.9297], ["O", 0.8622, 0.2389, 0.7206], ["O", 0.4289, 0.5475, 0.627], ["O", 0.2189, 0.6013, 0.6785], ["O", 0.8373, 0.704, 0.8601], ["O", 0.9209, 0.186, 0.1749], ["O", 0.2968, 0.3154, 0.687], ["O", 0.6288, 0.8758, 0.198], ["O", 0.2204, 0.7401, 0.1347], ["O", 0.0002, 0.6196, 0.721], ["O", 0.1524, 0.1559, 0.6267], ["O", 0.6179, 0.6665, 0.2557], ["Si", 0.5097, 0.4955, 0.5287], ["O", 0.6589, 0.0831, 0.8607], ["O", 0.7264, 0.0567, 0.0774], ["O", 0.0681, 0.5396, 0.5182], ["O", 0.1371, 0.42, 0.109], ["O", 0.0896, 0.1083, 0.3858], ["O", 0.8848, 0.1403, 0.4613], ["O", 0.2465, 0.2543, 0.2034], ["O", 0.0039, 0.9634, 0.5336], ["O", 0.4851, 0.9634, 0.9126], ["O", 0.6119, 0.7554, 0.8815], ["O", 0.5471, 0.1666, 0.0257], ["O", 0.7316, 0.7234, 0.0627], ["O", 0.1672, 0.3399, 0.5052], ["O", 0.9193, 0.9679, 0.3268], ["Si", 0.3118, 0.1837, 0.9171], ["Si", 0.0601, 0.4141, 0.4632], ["O", 0.219, 0.7459, 0.352], ["O", 0.315, 0.9272, 0.4701], ["O", 0.4902, 0.5621, 0.4086], ["O", 0.8695, 0.1038, 0.9323], ["Si", 0.1377, 0.7149, 0.2443], ["O", 0.0754, 0.5943, 0.2249], ["Si", 0.6972, 0.7596, 0.1906], ["Si", 0.0471, 0.4609, 0.204], ["Zr", 0.016, 0.0827, 0.0851], ["Si", 0.9805, 0.8312, 0.5599], ["O", 0.2113, 0.1559, 0.8316], ["O", 0.3888, 0.6595, 0.9876], ["O", 0.918, 0.7816, 0.4479], ["O", 0.5848, 0.3087, 0.7299], ["Si", 0.6469, 0.1624, 0.1209], ["O", 0.0089, 0.0866, 0.7786], ["O", 0.4344, 0.0865, 0.614], ["Zr", 0.4487, 0.2543, 0.6491], ["Si", 0.847, 0.2991, 0.1944], ["O", 0.3922, 0.7337, 0.7491]]}, "structure_after_r2scan": {"lattice_angstrom": [[11.732, -0.451, 0.166], [-0.451, 11.76, -0.433], [0.166, -0.433, 12.267]], "sites_fractional": [["Si", 0.9381, 0.7279, 0.769], ["O", 0.0515, 0.3663, 0.6981], ["O", 0.4636, 0.1754, 0.8678], ["Si", 0.3227, 0.7956, 0.4244], ["O", 0.5087, 0.9999, 0.4202], ["O", 0.3288, 0.3115, 0.0087], ["O", 0.0867, 0.7577, 0.5702], ["O", 0.9449, 0.327, 0.8845], ["O", 0.3447, 0.0127, 0.2294], ["O", 0.0487, 0.7888, 0.8325], ["O", 0.1005, 0.9461, 0.985], ["O", 0.3441, 0.7414, 0.5354], ["O", 0.7415, 0.2606, 0.1359], ["O", 0.3456, 0.1507, 0.4335], ["Zr", 0.2369, 0.1276, 0.3038], ["Si", 0.3951, 0.0388, 0.4847], ["Zr", 0.2668, 0.9509, 0.0791], ["O", 0.9249, 0.3698, 0.4947], ["Si", 0.9148, 0.8204, 0.3292], ["Si", 0.977, 0.0403, 0.4393], ["O", 0.9002, 0.8074, 0.6735], ["Si", 0.9238, 0.3444, 0.7523], ["Si", 0.0949, 0.6314, 0.6159], ["O", 0.7237, 0.2705, 0.5222], ["O", 0.1747, 0.9705, 0.7732], ["O", 0.6308, 0.5179, 0.5359], ["O", 0.1431, 0.0373, 0.1711], ["Si", 0.3482, 0.7095, 0.107], ["O", 0.4601, 0.3704, 0.4777], ["O", 0.1226, 0.2306, 0.0438], ["O", 0.2658, 0.8464, 0.9196], ["O", 0.0389, 0.804, 0.269], ["Si", 0.7565, 0.0255, 0.9526], ["Si", 0.7386, 0.7657, 0.9305], ["O", 0.4407, 0.7821, 0.3443], ["Zr", 0.4439, 0.7865, 0.892], ["O", 0.5918, 0.1121, 0.2427], ["O", 0.3104, 0.0884, 0.0054], ["O", 0.39, 0.626, 0.1953], ["Si", 0.226, 0.311, 0.1019], ["Si", 0.1502, 0.2943, 0.6345], ["O", 0.9405, 0.3907, 0.176], ["Si", 0.9329, 0.1889, 0.8548], ["Si", 0.1578, 0.1054, 0.7718], ["Si", 0.4838, 0.6558, 0.2903], ["Zr", 0.5084, 0.962, 0.2615], ["O", 0.082, 0.4015, 0.3335], ["Si", 0.5383, 0.0864, 0.9238], ["O", 0.8247, 0.4195, 0.7219], ["O", 0.408, 0.8415, 0.1108], ["Zr", 0.6871, 0.3984, 0.6235], ["Si", 0.1476, 0.8833, 0.8712], ["Si", 0.3487, 0.6641, 0.6384], ["Si", 0.8411, 0.258, 0.4539], ["O", 0.8222, 0.2731, 0.3277], ["O", 0.8162, 0.7594, 0.254], ["O", 0.7913, 0.8988, 0.9221], ["O", 0.8853, 0.2022, 0.7337], ["O", 0.4198, 0.5577, 0.5953], ["O", 0.2169, 0.6249, 0.6711], ["O", 0.8317, 0.6983, 0.8521], ["O", 0.9304, 0.1622, 0.1723], ["O", 0.2801, 0.3344, 0.6621], ["O", 0.6375, 0.8731, 0.2096], ["O", 0.2137, 0.741, 0.1426], ["O", 0.9891, 0.6155, 0.7046], ["O", 0.1322, 0.1577, 0.6574], ["O", 0.609, 0.661, 0.2326], ["Si", 0.499, 0.5048, 0.4958], ["O", 0.6684, 0.0759, 0.8732], ["O", 0.7191, 0.0385, 0.0789], ["O", 0.0835, 0.5362, 0.5148], ["O", 0.17, 0.4313, 0.1341], ["O", 0.0969, 0.0908, 0.3914], ["O", 0.8977, 0.1425, 0.4774], ["O", 0.2603, 0.2595, 0.2138], ["O", 0.9964, 0.9603, 0.5408], ["O", 0.4833, 0.9572, 0.922], ["O", 0.6095, 0.7498, 0.8906], ["O", 0.552, 0.1544, 0.0445], ["O", 0.7391, 0.733, 0.0575], ["O", 0.1359, 0.3151, 0.5065], ["O", 0.9068, 0.957, 0.3475], ["Si", 0.3416, 0.1951, 0.9298], ["Si", 0.0563, 0.4081, 0.4629], ["O", 0.2187, 0.7294, 0.3557], ["O", 0.3016, 0.929, 0.4541], ["O", 0.478, 0.5694, 0.3852], ["O", 0.8716, 0.1136, 0.9489], ["Si", 0.1341, 0.713, 0.2524], ["O", 0.0647, 0.5899, 0.2374], ["Si", 0.7008, 0.7583, 0.1851], ["Si", 0.0624, 0.4527, 0.2174], ["Zr", 0.035, 0.0914, 0.0652], ["Si", 0.9717, 0.8258, 0.559], ["O", 0.2573, 0.1875, 0.828], ["O", 0.3719, 0.6621, 0.9843], ["O", 0.9082, 0.7686, 0.4493], ["O", 0.5475, 0.3306, 0.6842], ["Si", 0.6517, 0.148, 0.1313], ["O", 0.0477, 0.1217, 0.8541], ["O", 0.4145, 0.0924, 0.6074], ["Zr", 0.4165, 0.2662, 0.5961], ["Si", 0.8613, 0.2741, 0.2016], ["O", 0.4075, 0.7356, 0.7406]]}, "run_times": ["r²SCAN and HSE06 on the channel's crystal in our DFT code (8 atoms): 91 s on 16 vCPUs (AMD EPYC).", "melt, quench and vibrations of the glass with PET-MAD, 6 runs (105 atoms): 2,096 to 2,919 s each on 4 vCPUs (AMD EPYC).", "r²SCAN relaxation of the glass in our DFT code, 6 runs (105 atoms): 147 to 298 s each on 16 vCPUs (AMD EPYC, Intel Xeon).", "levels of the glass in our DFT code, once with HSE06 and twice with dielectric-dependent PBE0, 6 runs (105 atoms): 172 to 448 s each on 16 vCPUs (AMD EPYC, Intel Xeon).", "melt and quench of the insulator on the channel with PET-MAD, 10 runs (250 atoms): 968 to 1,474 s each on 16 vCPUs (AMD EPYC).", "r²SCAN relaxation of the stack in our DFT code, 10 runs (250 atoms): 238 to 659 s each on 16 vCPUs (AMD EPYC, Intel Xeon)."]}